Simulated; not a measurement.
{"formula": "Yb2IrGe2", "space_group": "C2/m", "property": "Mössbauer parameters", "of": {"nucleus": "193Ir"}, "method": {"name": "r²SCAN", "program": "dft", "known_error": "These runs use the DFT code's usual PAW data, as the ground state did."}, "notes": ["The hyperfine field rests on the calculated magnetic order, leaves out its orbital and dipolar parts, which can be as large, and isn't given as a value. It has hardly been tested at this nucleus, and may be several times off.", "Spin–orbit coupling is left out, which can move the gradients at and beside Yb and Ir. In our tests it moved some heavy elements' by next to nothing, and Bi's in Bi₂Se₃ by over half.", "The gradients are those of the magnetic state, whose order, uneven filling of the orbitals or slight distortion can give a site a gradient or an asymmetry that the structure's symmetry forbids.", "The remaining notes are on the crystal's structure and ground state.", "r²SCAN binds trivalent Yb too weakly, by about 0.6 eV for each Yb atom beyond its usual error, and divalent YbCl₂ by 0.4, in our tests against measurement. It also puts Yb's filled 4f levels too high, which narrows the gap of a compound of divalent Yb or closes it."], "caution": "The crystal's structure or ground state is in some doubt; see the notes after the results.", "structure": {"cell": {"a": 10.535, "b": 4.249, "c": 10.331, "beta": 117.07}, "sites": [["Yb", "4i", 0.0051, 0, 0.3294], ["Yb", "4i", 0.1877, 0, 0.1129], ["Ir", "4i", 0.2753, 0, 0.6598], ["Ge", "4i", 0.346, 0, 0.4442], ["Ge", "4i", 0.4822, 0, 0.1161]], "relaxed_in": "r²SCAN", "starting_structure": "a measured one from the Crystallography Open Database"}, "values": {"sites": {"Ir": {"isomer_shift_mm_per_s": 0.55, "quadrupole_splitting_mm_per_s": 2.86, "Vzz_1e21_V_per_m2": 17.9, "asymmetry": 0.46, "Vzz_axis": "towards a neighbouring Ge", "contact_hyperfine_field_T": null}}}, "ground_state": {"method": "r²SCAN", "program": "dft", "energy_above_hull_meV_per_atom": 0, "magnetic_order": "ferromagnetic", "kind_of_order_is_decided_in_this_method": false}, "notes_on_the_results": {"notes": ["The parameters are for atoms at rest. Velocities are for the γ ray of 73 keV. The splitting has the sign of eQVzz, for the ground level's tabulated quadrupole moment Q of +751 mb (Stone, IAEA, INDC(NDS)-0833, 2021).", "At Ir the calculation gives a contact hyperfine field of −3.2 T, counted as positive along the crystal's net spin moment.", "By Löwdin's projections in the DFT code, Ir's d orbitals hold 8.08 electrons, and dxy + dx²−y² − (dxz + dyz)/2 − dz² is −0.07, with z along the axis of Vzz. These counts move charge from anions to cations, so they compare only between sites with like neighbours, and to about 0.03 electron. A positive imbalance makes Vzz more positive, but uneven p orbitals, which aren't counted, often outweigh it.", "The isomer shift is against Ir metal, from the density at the nucleus by a straight line that is fitted to the measured shifts of 7 sites. So few sites make the known error itself unsure, and five of them are complex ions, which we calculated in salts of our own choice.", "The remaining notes are on the crystal's structure and ground state.", "Its volume ends 5% larger than in the measured structure from which it began, which is beyond the usual error.", "The magnetic order is undecided, since the lowest states are too close to rank with confidence. DFT often gives a metal weak moments that the real one lacks, so this one's may not be real.", "Spin–orbit coupling takes the ground state's density of states at the Fermi level from 1.63 to 2.50 per eV per atom. So large a change may come from a sharp peak, and is then unreliable.", "Spin–orbit coupling takes the ground state's largest spin moment from 0.32 to 0.20 μB."]}, "run_times": {"this_property": ["r²SCAN single point with electric field gradients (10 atoms, 2,304 k-points, spin-polarised): 7.2 min on 16 vCPUs (Intel Xeon).", "r²SCAN single point with electric field gradients on a coarser k-mesh as a check (10 atoms, 960 k-points, spin-polarised): 7.8 min on 16 vCPUs (Intel Xeon).", "r²SCAN single point (10 atoms, 480 k-points, spin-polarised): 6.9 min on 32 vCPUs (AMD EPYC).", "Together these used 7.7 vCPU-hours."]}}